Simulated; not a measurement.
{"formula": "Li4CuO3", "space_group": "Cc", "property": "band gap", "method": {"name": "HSE06, without phonons or spin–orbit coupling", "program": "dft", "known_error": "In our tests on nine magnetic oxides of copper, HSE06's gap was always wider than the measured one, by 1.4 eV on average."}, "notes": ["Whether the gap is direct is judged in the zone of the magnetic cell, which is twice as large as the crystal's primitive cell and folds its bands.", "Excitations within a partly filled d shell can absorb light far below this gap.", "The remaining notes are on the crystal's structure and ground state.", "r²SCAN can choose the wrong magnetic order, or give one to a crystal that really has none."], "values": {"band_gap_eV": 3.14, "gap_type": "indirect, but nearly direct", "least_direct_gap_eV": 3.16, "sizes_of_the_largest_moments_within_atomic_spheres_μB": {"Cu": 0.65, "O": 0.13}}, "structure": {"cell": {"a": 9.964, "b": 4.94, "c": 6.757, "beta": 111.01}, "sites": [["Li", "4a", 0, 0.1388, 0], ["Li", "4a", 0.1117, 0.3492, 0.7128], ["Li", "4a", 0.1834, 0.216, 0.4093], ["Li", "4a", 0.2535, 0.3457, 0.0975], ["Cu", "4a", 0.3689, 0.1245, 0.8212], ["O", "4a", 0.0513, 0.493, 0.9321], ["O", "4a", 0.1831, 0.0035, 0.663], ["O", "4a", 0.3182, 0.4786, 0.8725]], "relaxed_in": "r²SCAN", "starting_structure": "a calculated one from the Alexandria database"}, "ground_state": {"method": "r²SCAN", "program": "dft", "energy_above_hull_meV_per_atom": 75, "band_gap_eV": 1.15, "magnetic_order": "antiferromagnetic"}, "run_times": {"this_property": ["HSE06 single point with band energies (32 atoms, 24 k-points, bands at 5 k-points, spin-polarised): 96 s on 16 vCPUs (Intel Xeon)."]}}